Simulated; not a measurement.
{"formula": "Ni12Ge3Sb", "space_group": "P4/mmm", "property": "plasma frequency and Fermi velocity", "method": {"name": "r²SCAN", "program": "The DFT code and BoltzTraP2 26.3.1", "known_error": "In our tests on 28 metals, its plasma frequencies missed the measured ones by 13% in the median and were mostly too high, most of all in the magnets Fe and FeSn, at 1.7 and 2.6 times the measured."}, "notes": ["BoltzTraP2 interpolated the bands from 300 irreducible k-points. The sums over the Fermi surface are at 300 K, without spin–orbit coupling. The plasma frequency is Drude's, unscreened. All electrons are taken to have one mean free path λ, which isn't calculated. Correlations that make electrons heavier are left out."], "structure": {"cell": {"a": 3.581, "c": 14.233}, "sites": [["Ni", "1a", 0, 0, 0], ["Ni", "1b", 0, 0, 0.5], ["Ni", "2g", 0, 0, 0.2455], ["Ni", "4i", 0, 0.5, 0.1226], ["Ni", "4i", 0, 0.5, 0.3669], ["Ge", "1c", 0.5, 0.5, 0], ["Ge", "2h", 0.5, 0.5, 0.2434], ["Sb", "1d", 0.5, 0.5, 0.5]], "relaxed_in": "r²SCAN", "starting_structure": "a calculated one from the Alexandria database"}, "values": {"plasma_frequency_eV": 2.19, "rms_fermi_velocity_1e5_m_per_s": 2.73, "resistivity_times_mean_free_path_1e-16_ohm_m2": 30.1, "lowest_plasma_frequency_eV": 1.85, "highest_plasma_frequency_eV": 2.33, "resistivity_times_mean_free_path_along_best_axis_1e-16_ohm_m2": 26.2, "resistivity_times_mean_free_path_along_worst_axis_1e-16_ohm_m2": 43.2}, "ground_state": {"method": "r²SCAN", "program": "dft", "energy_above_hull_meV_per_atom": 13, "magnetic_order": "none"}, "notes_on_the_results": {"notes": ["The plasma frequency is 2.33 eV in the ab plane and 1.85 along c, with a root mean square of 2.19. On their own k-mesh, these sums have 0.28 states per eV and atom at the Fermi level.", "The resistivity times λ is 26.2 × 10⁻¹⁶ Ω m² in the ab plane and 43.2 along c, with a harmonic mean of 30.1."]}, "run_times": {"this_property": ["r²SCAN single point with band energies, 5 runs (16 atoms, 256 k-points): from 15 s (bands at 56 k-points) to 64 s (bands at 320 k-points) on 16 vCPUs, summing to 2.9 min.", "BoltzTraP2, band interpolation and Boltzmann transport, 3 runs (16 atoms, 14 bands): from 4 s (56 irreducible k-points) to 4 s (300 irreducible k-points) on 4 vCPUs (Intel Xeon), summing to 12 s.", "Together these used 48 vCPU-minutes."]}}